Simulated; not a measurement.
{"formula": "NiCrCl6", "space_group": "P-31m", "property": "electric field gradients and quadrupole couplings", "method": {"name": "r²SCAN+U+rVV10 (U = 2.4 eV on Ni and 1 eV on Cr)", "program": "our DFT code", "known_error": "In our tests on 74 crystals, none a known magnet or with a U, 83 quadrupole couplings lay typically 10% from the measured ones, but small ones can be far off, and in four salts with nearly degenerate d orbitals Fe's Mössbauer splittings were mostly 1.6 to 3 times too large."}, "notes": ["The gradients are for atoms at rest. Vzz is the tensor's principal value of largest size. A coupling is the size of eQVzz/h, for the isotope's tabulated quadrupole moment Q (Stone, IAEA, INDC(NDS)-0833, 2021).", "The gradient at Ni is less sure than the known error says. In our repeats of gradients over 0.3 × 10²¹ V/m² that passed our other checks, our DFT code's and VASP's sizes differed by over a quarter at 17 of 48 sites of Ni and 12 of 44 of Ir, against 4% of all others.", "The gradients are those of the magnetic state, whose order, uneven filling of the orbitals or slight distortion can give a site a gradient or an asymmetry that the structure's symmetry forbids. Where it makes a site's atoms differ, the largest is given. An NQR line leaves out the hyperfine field of that order, which would split it.", "The remaining notes are on the crystal's structure and ground state.", "r²SCAN+U+rVV10 can choose the wrong magnetic order, or give one to a crystal that really has none."], "caution": "Some of these results are doubtful; see the notes after them.", "structure": {"cell": {"a": 5.965, "c": 5.782}, "sites": [["Ni", "1a", 0, 0, 0], ["Cr", "1b", 0, 0, 0.5], ["Cl", "6k", 0.307, 0, 0.2514]], "relaxed_in": "r²SCAN+U+rVV10 (U = 2.4 eV on Ni and 1 eV on Cr)", "starting_structure": "a calculated one from the Alexandria database"}, "values": {"sites": {"Ni": {"Vzz_1e21_V_per_m2": 0.07, "asymmetry": 0.0, "isotope": "61Ni", "quadrupole_coupling_size_MHz": 0.292, "highest_NQR_line_MHz": 0.146}, "Cr": {"Vzz_1e21_V_per_m2": -1.4, "asymmetry": 0.0, "isotope": "53Cr", "quadrupole_coupling_size_MHz": 5.07, "highest_NQR_line_MHz": 2.53}, "Cl": {"Vzz_1e21_V_per_m2": -15.8, "asymmetry": 0.37, "Vzz_axis": "at right angles to c", "isotope": "35Cl", "quadrupole_coupling_size_MHz": 31.2, "highest_NQR_line_MHz": 16.0}}}, "ground_state": {"method": "r²SCAN+U+rVV10", "program": "our DFT code", "energy_above_hull_meV_per_atom": 123, "magnetic_order": "ferromagnetic", "kind_of_order_is_decided_in_this_method": false}, "notes_on_the_results": {"notes": ["By Löwdin's projections, Cl's p orbital along the axis of Vzz holds 1.94 electrons, and the two across it 1.71 each on average. These counts move charge from anions to cations, so they compare only between sites with like neighbours, and to about 0.03 electron. In our tests such counts followed large changes of a gradient, but not always those of about 10%.", "At Ni and Cr, a coarser mesh of k-points may change the gradient by up to a quarter, or by 0.04 × 10²¹ V/m² where it is small.", "The remaining notes are on the crystal's structure and ground state.", "The magnetic order is undecided, since the lowest states are too close to rank with confidence.", "The Ni ions lie on a symmetry axis and, by a rough count from the net moment, may have their d level partly filled. Uniform strains that split it led to no clearly lower state, but no run started from a Jahn–Teller distortion that alternates from ion to ion. So r²SCAN+U+rVV10 could have missed a gap that needs such a distortion, or an order of the orbitals or charges.", "The electrons with a U may settle in several states, and this is the lowest that a search found in this cell.", "The crystal comes out as a metal with its U, which suits insulators: a U favours moments, and an order of charges or orbitals that would open a gap can be missed."]}, "run_times": {"this_property": ["Our DFT code, r²SCAN+U+rVV10 single point with electric field gradients, 2 runs (8 atoms, spin-polarised): 42 s (1,200 k-points) and 57 s (14×14×14 k-mesh) on 16 vCPUs.", "Our DFT code, r²SCAN+U+rVV10 single point (8 atoms, 768 k-points, spin-polarised): 39 s on 16 vCPUs (Intel Xeon).", "Together these used 37 vCPU-minutes."]}}